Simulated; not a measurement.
{"formula": "Cs2Sr(SeO3)2", "space_group": "R-3m", "property": "band gap under pressure", "method": {"name": "r²SCAN, from cells of slightly less and more volume with the shape and atoms relaxed, at 0 K", "program": "dft", "known_error": "In our tests of r²SCAN on nine mostly stiff crystals without moments, the gap's dE/d ln V was on average 1.0 eV from the measured one and its dE/dP 7 meV per GPa, though a soft crystal's error per GPa can be many times that."}, "notes": ["The remaining notes are on the crystal's structure and ground state.", "The gap in r²SCAN is typically 20 to 30% too narrow, by our tests."], "caution": "Some of these results are doubtful; see the notes after them.", "values": {"gap_slope_with_pressure_meV_per_GPa": null, "gap_slope_with_log_volume_eV": null, "least_direct_gap_slope_with_log_volume_eV": -0.38, "hydrostatic_bulk_modulus_GPa": 33.2}, "structure": {"cell": {"a": 6.07, "c": 21.164}, "sites": [["Cs", "6c", 0, 0, 0.1994], ["Sr", "3a", 0, 0, 0], ["Se", "6c", 0, 0, 0.3764], ["O", "18h", 0.1474, 0.8526, 0.5908]], "relaxed_in": "r²SCAN", "starting_structure": "a calculated one, made by putting other elements into a structure from the Materials Project or the Crystallography Open Database and relaxing it with the learned potential PET-OMat"}, "ground_state": {"method": "r²SCAN", "program": "dft", "energy_above_hull_meV_per_atom": 2, "band_gap_eV": 4.81, "magnetic_order": "none"}, "notes_on_the_results": {"notes": ["With 2% less and more volume (steps of 0.02 in ln V), and the shape and atoms relaxed, the pressure changes by +0.71 and −0.61 GPa, which is a bulk modulus of 33.2 GPa. Each 1% of volume changes a by 0.21% and c by 0.58%.", "The r²SCAN gap changes by −24 meV when squeezed and by +12 meV when stretched. Those make no single slope, as the top of the valence bands moves to another k-point when stretched. The squeezed side alone gives a dE/d ln V of 1.19 eV and the stretched side 0.62, and neither counts as a result.", "The least direct gap changes by +6 meV when squeezed and by −9 meV when stretched, so its dE/d ln V is −0.38 eV and its dE/dP is 11.4 meV per GPa.", "A slope of under 1 eV in the volume is within the method's error, so even its sign is unsure."]}, "run_times": {"this_property": ["r²SCAN relaxation in a fixed cell, 7 runs (11 atoms, 196 k-points): from 8 s (3 steps) to 16 s (5 steps) on 16 vCPUs (Intel Xeon), summing to 79 s.", "r²SCAN single point with band energies, 3 runs (11 atoms, 50 k-points): from 17 s (bands at 29 k-points) to 18 s (bands at 30 k-points) on 4 vCPUs (Intel Xeon), summing to 53 s.", "Together these used 25 vCPU-minutes."]}}